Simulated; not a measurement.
{"film": "amorphous La₂O₃", "guest": "Au", "method": "Plane-wave PAW DFT in our DFT code, at Γ, in fixed periodic cells with one added atom of the guest. Many starts were proposed by a learned potential, and r²SCAN found every structure here, with a cutoff of 330 eV, coarse grids and a held total spin. Energies are single points at those structures, with a free spin and the program's search for lower electronic states, in r²SCAN, r²SCAN+rVV10 and PBEsol at 570 eV, and in HSE06 and DD-PBE0 at 510 eV. (The cutoffs are smooth, and the program's warnings quote their upper ends, 10% higher.) Another method may prefer another site, spin or path than r²SCAN's. DD-PBE0 is PBE0 with 1/ε∞ of exact exchange, here 0.24. A full shell with a wide gap was tested for a magnetic state only in r²SCAN. There is no spin–orbit coupling, and no thermal or zero-point term. A cell's highest filled and lowest empty Kohn–Sham levels are given where they lie at the guest, shifted for its images, which can put them outside the gap.", "cells": "The film is modelled by 6 periodic cells, with no surface, which were chosen from 9 for a low energy and a wide gap. First the learned potential PET-MAD-S 1.6 quenched them from the melt at a median rate of about 400 K/ps, with springs to keep hot anions from pairing. r²SCAN, in an earlier build of our DFT code, then aged each by keeping whichever of over 100 local disturbances lowered it, and r²SCAN+rVV10 relaxed it to zero stress. This record uses 3 of them.", "check_against_measurements": "We found no measured energy of solution or charge level to check these against. Ten ions' bonds in silica, two silicate glasses and As₂Se₃ were a mean of 3.7% from those in X-ray absorption, and mostly too long, which missed our mark of 3%. The measured ions have compensating charges nearby, which these lack, and six are in a glass of another composition.", "known_errors": "Cells scatter by a median 0.14 eV, and in 10 trials another seed's first search moved the stablest energy by a mean of 0.15 eV (each about 6% of a typical one), and at worst by 0.65 eV. In cells four times as large, 9 energies at charge +1 moved by a mean of 0.02 eV (about 1%), 16 at +2 by 0.10 eV (2%), and 10 at higher charges by 0.25 eV (5%), and at worst by 0.53 eV. About a tenth of charged sites have a potential that is centred away from the guest, and can be further off. VASP's r²SCAN, at the same structures, differed from 21 energies of solution by a mean of 0.04 eV (1.5%). A search twice as hard found a site over 0.1 eV lower for 16 of 81 charges, and ended that much higher for 3. Real films have rarer and deeper sites, and other defects, than a few small cells do, and their density may differ.", "film_alone": {"atoms_in_a_cell": {"La": 42, "O": 63}, "density_g_per_cm3": 6.22, "r²SCAN_permittivity_at_Γ_as_a_median_of_three_cells": {"static": 26.45, "optical": 4.24}, "gap_at_Γ_eV": {"r²SCAN": 3.78, "r²SCAN+rVV10": 3.69, "PBEsol": 3.3, "HSE06": 4.79, "DD-PBE0": 5.44}}, "definitions": "An energy of solution is that of moving one atom from its own crystal (fcc Au, relaxed in each semilocal method on a dense mesh), or from the vacuum, to the lowest site found in a cell. Any electrons go to or from the middle of that method's gap. A real contact sets another Fermi level, and each eV higher adds the charge × 1 eV, so a negative energy needn't mean that the metal dissolves. A charge is the whole cell's, and needn't be the guest's oxidation state. Its images are corrected by Kumagai and Oba's scheme. Charges from −1 to +3 were tried. A learned potential relaxed over 100 starts in a cell, in its voids and its bonds, and at each charge r²SCAN relaxed the lowest few and some others. In cell 3 r²SCAN also started from low sites found there for Pt, Ga and Co. The guest replaces no atom, so a slow reaction with the film could end lower. A charge has values only if r²SCAN leaves no loose electron, hole or spin in the film in at least half of the cells, though the film's own bonds may take up or give a pair of electrons. A level under 0 or over the gap lies in a band. Two of the film's atoms count as bonded up to 0.33 Å over their covalent radii's sum, unless both are Si, Ge, B or P and they share two or more N, O or C neighbours. A bond is listed as broken or made only if their distance also changes by over 0.5 Å, and a metal's contacts with metals, Si or Ge aren't listed.", "stablest_charge_at_mid-gap": {"r²SCAN": "−1", "r²SCAN+rVV10": "−1", "PBEsol": "−1", "HSE06": "+1", "DD-PBE0": "+1"}, "its_mean_energy_of_solution_eV": {"from_its_crystal": {"r²SCAN": 0.8, "r²SCAN+rVV10": 0.73, "PBEsol": 0.78}, "from_the_free_atom": {"r²SCAN": -2.63, "r²SCAN+rVV10": -3.09, "PBEsol": -2.95, "HSE06": -2.09, "DD-PBE0": -2.11}}, "references'_moments_μB": {"the_free_atom": 1.0}, "mean_charge_levels_over_the_valence_edge_eV": {"r²SCAN": {"+3/+1": 0.79, "+1/−1": 1.83}, "r²SCAN+rVV10": {"+3/+1": 0.79, "+1/−1": 1.82}, "PBEsol": {"+3/+1": 0.68, "+1/−1": 1.64}, "HSE06": {"+3/+1": 1.42, "+1/−1": 2.6}, "DD-PBE0": {"+3/+1": 1.74, "+1/−1": 2.93}}, "methods_agree_on": {"the_stablest_charge": false, "the_sign_from_its_crystal": true, "the_sign_from_the_free_atom": true}, "by_charge": {"−1": {"mean_from_its_crystal_eV": {"r²SCAN": 0.8, "r²SCAN+rVV10": 0.73, "PBEsol": 0.78}, "mean_from_the_free_atom_eV": {"r²SCAN": -2.63, "r²SCAN+rVV10": -3.09, "PBEsol": -2.95, "HSE06": -1.68, "DD-PBE0": -1.68}, "r²SCAN_lowest_sites": {"cell 1": {"charge_correction_in_that_eV": 0.06, "film's_bonds_changed": {"broken": {"La–O": 14}, "made": {"La–O": 11}}, "neighbours_Å": "La 3.10, La 3.13, La 3.16, La 3.23, La 3.32, La 3.35", "guest's_Bader_charge_e": -0.72, "cell's_moment_μB": 0, "lowest_empty_level": {"over_the_film's_valence_edge_eV": 3.74, "share_on_the_guest": 0.26}, "atoms_within_3.6_Å_of_the_guest_xyz": "O 1.20 0.58 -2.66; La -0.91 -1.38 2.62; La 2.13 2.26 0.42; O -2.37 0.91 -1.85; La 1.01 -1.84 -2.37; La -2.70 1.68 0.59; La -0.51 2.07 -2.54; La 2.92 -1.30 1.02; O 1.80 -2.89 -0.39; O 2.39 0.75 2.37; O -2.67 0.06 2.26; O 0.57 3.37 -0.91; O -1.16 -2.64 -2.07"}, "cell 2": {"from_its_crystal_eV": 0.89, "charge_correction_in_that_eV": 0.07, "film's_bonds_changed": {"broken": {"La–O": 13}, "made": {"La–O": 12}}, "neighbours_Å": "La 3.05, La 3.11, La 3.40, La 3.46, La 3.74", "guest's_Bader_charge_e": -0.74, "cell's_moment_μB": 0, "atoms_within_3.6_Å_of_the_guest_xyz": "O -2.01 1.20 1.61; La 1.74 -1.14 -2.23; La -2.99 0.73 -0.41; O 1.93 1.20 2.18; O 3.11 0.23 -0.97; La -0.17 2.17 2.56; O 2.22 -2.53 -0.27; O -1.97 1.44 -2.35; La 3.09 -0.74 1.22; O -1.77 -2.77 0.94; La 2.52 2.38 -0.08; O -0.28 -2.09 -2.83; O 0.44 3.51 0.69"}, "cell 3": {"from_its_crystal_eV": 0.64, "charge_correction_in_that_eV": 0.04, "film's_bonds_changed": {"broken": {"La–O": 5}, "made": {"La–O": 4}}, "neighbours_Å": "La 3.22, La 3.27, La 3.30, La 3.40, La 3.44", "guest's_Bader_charge_e": -0.75, "cell's_moment_μB": 0, "lowest_empty_level": {"over_the_film's_valence_edge_eV": 3.63, "share_on_the_guest": 0.29}, "atoms_within_3.6_Å_of_the_guest_xyz": "O -2.14 -0.99 -1.90; La 2.39 1.45 -1.60; La -0.88 0.21 3.14; La 2.71 -0.68 1.76; O 0.77 -1.50 2.93; La 0.18 -3.12 1.36; O 1.51 -0.24 -3.07; La -0.12 -1.99 -2.81; O -2.92 0.04 1.91; O -1.84 2.92 -0.59; O 0.31 -3.39 -0.94; La -3.21 -1.54 0.18"}}}, "0": {"mean_from_its_crystal_eV": {"r²SCAN": 1.78, "r²SCAN+rVV10": 1.66, "PBEsol": 1.78}, "mean_from_the_free_atom_eV": {"r²SCAN": -1.65, "r²SCAN+rVV10": -2.16, "PBEsol": -1.96, "HSE06": -0.9, "DD-PBE0": -0.91}, "r²SCAN_lowest_sites": {"cell 2": {"film's_bonds_changed": {"broken": {"La–O": 33}, "made": {"La–O": 28}}, "neighbours_Å": "O 2.17, O 2.46, La 3.12, La 3.15, La 3.28", "guest's_Bader_charge_e": -0.31, "cell's_moment_μB": 1.0, "guest's_Hirshfeld_moment_μB": 0.35, "highest_filled_level": {"over_the_film's_valence_edge_eV": 0.85, "share_on_the_guest": 0.36}, "lowest_empty_level": {"over_the_film's_valence_edge_eV": 1.77, "share_on_the_guest": 0.39}, "atoms_within_3.6_Å_of_the_guest_xyz": "O 0.29 2.01 0.74; O 1.57 -1.14 1.50; La -2.39 1.90 0.66; La 2.65 1.66 -0.16; La -2.20 -1.43 -1.74; O -0.18 -2.61 -1.80; La 1.21 -2.95 0.09; La -0.24 -1.16 3.04; La -0.55 1.94 -2.58; O -2.72 0.82 -1.66; O -1.53 0.84 2.82; O 2.94 -0.06 -1.94"}, "cell 3": {"from_its_crystal_eV": 1.69, "film's_bonds_changed": "none", "neighbours_Å": "O 2.13, La 3.11, La 3.28", "guest's_Bader_charge_e": -0.25, "cell's_moment_μB": 1.0, "guest's_Hirshfeld_moment_μB": 0.42, "highest_filled_level": {"over_the_film's_valence_edge_eV": 1.03, "share_on_the_guest": 0.42}, "lowest_empty_level": {"over_the_film's_valence_edge_eV": 2.1, "share_on_the_guest": 0.45}, "atoms_within_3.6_Å_of_the_guest_xyz": "O 0.58 -1.31 1.58; O -1.69 2.39 -0.36; O -1.99 -1.57 -1.72; La 2.57 1.00 -1.44; La -2.30 0.82 -2.18; O 1.97 2.63 0.22; O 1.75 -0.74 -2.86; La -0.76 -0.43 3.36; O -0.99 2.03 2.71; O -2.79 -0.53 2.13; La 0.06 -2.48 -2.57"}}}, "+1": {"mean_from_its_crystal_eV": {"r²SCAN": 0.92, "r²SCAN+rVV10": 0.78, "PBEsol": 0.81}, "mean_from_the_free_atom_eV": {"r²SCAN": -2.5, "r²SCAN+rVV10": -3.04, "PBEsol": -2.92, "HSE06": -2.09, "DD-PBE0": -2.11}, "r²SCAN_lowest_sites": {"cell 1": {"charge_correction_in_that_eV": 0.06, "film's_bonds_changed": "none", "neighbours_Å": "O 1.95, O 1.99, La 3.22, La 3.68", "guest's_Bader_charge_e": 0.22, "cell's_moment_μB": 0, "atoms_within_3.6_Å_of_the_guest_xyz": "O 1.75 -0.83 0.21; O -1.80 0.85 0.09; La -1.92 -2.48 0.75; La 2.43 0.69 2.13; La -2.03 1.17 2.40; O 0.21 0.52 3.34; La -1.23 3.12 -0.84; O -1.46 -1.20 -2.96"}, "cell 2": {"from_its_crystal_eV": 1.26, "film's_bonds_changed": {"broken": {"La–O": 34}, "made": {"La–O": 28}}, "neighbours_Å": "O 2.00, O 2.04, La 3.21", "guest's_Bader_charge_e": 0.21, "cell's_moment_μB": 0}, "cell 3": {"from_its_crystal_eV": 0.82, "charge_correction_in_that_eV": 0.03, "film's_bonds_changed": {"broken": {"La–O": 3}, "made": {"La–O": 4}}, "neighbours_Å": "O 1.99, O 2.03, La 3.56", "guest's_Bader_charge_e": 0.25, "cell's_moment_μB": 0, "atoms_within_3.6_Å_of_the_guest_xyz": "O -1.02 -1.64 0.47; O 1.03 1.72 -0.31; La 2.12 0.61 -2.18; O 1.77 0.11 2.58; O -1.73 1.68 2.12; La -1.54 -0.83 2.74; O -2.41 2.09 -0.95; La -0.78 3.20 0.51; La 3.01 -1.49 1.20"}}}, "+3": {"mean_from_its_crystal_eV": {"r²SCAN": 3.13, "r²SCAN+rVV10": 2.89, "PBEsol": 2.75}, "mean_from_the_free_atom_eV": {"r²SCAN": -0.3, "r²SCAN+rVV10": -0.93, "PBEsol": -0.99, "HSE06": -0.14, "DD-PBE0": -0.16}, "r²SCAN_lowest_sites": {"cell 1": {"charge_correction_in_that_eV": 0.42, "film's_bonds_changed": {"broken": {"La–O": 8}, "made": {"La–O": 6}}, "neighbours_Å": "O 1.97, O 2.03, O 2.04, O 2.05", "guest's_Bader_charge_e": 1.01, "cell's_moment_μB": 0, "lowest_empty_level": {"over_the_film's_valence_edge_eV": 1.95, "share_on_the_guest": 0.36}, "atoms_within_3.6_Å_of_the_guest_xyz": "O 0.02 -1.48 1.29; O 2.01 0.25 0.15; O -2.02 0.06 0.25; O 0.10 1.39 -1.49; La 1.74 0.02 2.67; La -1.89 2.56 -0.61; O 0.90 -1.43 -2.76; La -0.74 0.20 -3.37; La 2.81 -1.52 -1.37; La 2.02 2.70 -0.86; O 0.25 3.57 0.36"}, "cell 2": {"from_its_crystal_eV": 2.39, "charge_correction_in_that_eV": 0.46, "film's_bonds_changed": {"broken": {"La–O": 12}, "made": {"La–O": 13}}, "neighbours_Å": "O 2.00, O 2.00, O 2.02, O 2.06", "guest's_Bader_charge_e": 0.98, "cell's_moment_μB": 0, "lowest_empty_level": {"over_the_film's_valence_edge_eV": 2.18, "share_on_the_guest": 0.38}}, "cell 3": {"from_its_crystal_eV": 3.17, "charge_correction_in_that_eV": 0.38, "film's_bonds_changed": {"broken": {"La–O": 6}, "made": {"La–O": 10}}, "neighbours_Å": "O 1.97, O 2.00, O 2.03, O 2.06", "guest's_Bader_charge_e": 0.99, "cell's_moment_μB": 0, "lowest_empty_level": {"over_the_film's_valence_edge_eV": 2.42, "share_on_the_guest": 0.37}, "atoms_within_3.6_Å_of_the_guest_xyz": "O -0.10 1.48 1.29; O 0.27 -1.28 1.51; O -0.08 1.27 -1.58; O 0.25 -1.57 -1.30; La 2.22 -2.29 -0.10; La 1.36 2.91 -0.20; La -1.27 -3.00 0.26; O -2.68 -1.51 -1.40; La -1.27 -0.65 -3.08; O 3.16 -0.58 -1.62"}}}}, "charges_with_no_value": {"+2": "In r²SCAN a hole lies in the film, or in a new bond between its anions, in most or all of the cells."}, "doubts": ["Some of these results are doubtful; see the notes after them."], "notes_on_the_results": {"doubts": ["No lower charge than the stablest was tried.", "At charge −1 in cell 2, a site that was lower only by the film's own settling was passed over.", "At charge −1 in cell 2, the film ends 0.19 eV lower in r²SCAN once the guest is taken out again, and that gain isn't counted.", "At charge 0 in cell 2, a site that was lower only by the film's own settling was passed over.", "At charge 0 in cell 2, the film ends 0.48 eV lower in r²SCAN once the guest is taken out again, and that gain isn't counted.", "At charge +1 in cell 2, a site that was lower only by the film's own settling was passed over.", "At charge +1 in cell 2, the film ends 0.48 eV lower in r²SCAN once the guest is taken out again, and that gain isn't counted.", "At charge +3 in cell 2, a site that was lower only by the film's own settling was passed over."]}, "run_times": ["the guest's starting places, by geometry alone, 3 runs: 5 to 6 s each on 4 vCPUs (AMD EPYC 9755).", "relaxations with a learned potential, and not DFT, 30 runs (106 atoms): 3 to 16 s each on one shared H100.", "relaxations at each charge, in r²SCAN at the searches' cutoff, in our DFT code, 3 runs (106 atoms): 165 to 187 s each on one H100.", "single points in r²SCAN, then r²SCAN+rVV10, then PBEsol, with the search for lower states, in our DFT code, 15 runs (105 to 106 atoms): 83 to 777 s each on 8 vCPUs (AMD EPYC, AMD EPYC 9755).", "single points in HSE06, then DD-PBE0, with the search for lower states, in our DFT code, 3 runs (105 atoms): 14 to 15 s each on one H200.", "relaxations of the film with the guest taken out, in r²SCAN at the searches' cutoff, in our DFT code, 9 runs (105 atoms): 209 to 1,297 s each on 4 vCPUs (AMD EPYC 9755).", "single points in r²SCAN, with the search for lower states, in our DFT code, 9 runs (105 atoms): 91 to 457 s each on 8 vCPUs (AMD EPYC 9755).", "single points in HSE06, then DD-PBE0, with the search for lower states, in our DFT code, 12 runs (106 atoms): 17 to 51 s each on one H100.", "relaxations at each charge, in r²SCAN at the searches' cutoff, in our DFT code, 5 runs (106 atoms): 906 to 1,868 s each on 4 vCPUs (AMD EPYC 9755).", "the free atom in r²SCAN, in our DFT code (1 atoms): 26 s on 8 vCPUs (AMD EPYC).", "the free atom in r²SCAN+rVV10, in our DFT code (1 atoms): 33 s on 8 vCPUs (AMD EPYC).", "the free atom in PBEsol, in our DFT code (1 atoms): 16 s on 8 vCPUs (AMD EPYC).", "the free atom in HSE06, in our DFT code (1 atoms): 22 s on 8 vCPUs (AMD EPYC).", "the free atom in DD-PBE0, in our DFT code (1 atoms): 123 s on 8 vCPUs (Intel Xeon).", "the guest's own crystal, relaxed in r²SCAN, in our DFT code (1 atoms): 10 s on 8 vCPUs (AMD EPYC).", "the guest's own crystal, relaxed in r²SCAN+rVV10, in our DFT code (1 atoms): 11 s on 8 vCPUs (AMD EPYC).", "the guest's own crystal, relaxed in PBEsol, in our DFT code (1 atoms): 8 s on 8 vCPUs (AMD EPYC)."]}